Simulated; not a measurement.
{"formula": "LiCu(SO4)F", "space_group": "C2/c", "property": "effective masses", "method": {"name": "r²SCAN without spin–orbit coupling or phonons, as the bare bands' conductivity masses, averaged over each edge's carriers at 300 K", "program": "The DFT code and BoltzTraP2 26.3.1", "known_error": "We have no test on magnets or on bands as narrow as its electrons' and holes', whose masses depend strongly on the functional, and whose real carriers often hop as small polarons."}, "notes": ["A carrier's mass is the harmonic mean over directions.", "The distance to the next band is the least at one k-point, among the states within 0.1 eV of the edge.", "The masses are averaged over magnetic domains.", "The moments are held in their order, which a real crystal may have lost at 300 K. Another order, even of nearly the same energy, can halve or double a heavy mass.", "Values are capped at 50 mₑ. A heavier mass is only rough, and the interpolation's noise can make it far too light.", "The remaining notes are on the crystal's structure and ground state.", "r²SCAN can choose the wrong magnetic order, or give one to a crystal that really has none."], "caution": "Some of these results are doubtful; see the notes after them.", "values": {"electron_mass_mₑ": 31, "electron_masses_by_direction_mₑ": {"along b": 12, "at 6° from a": "over 50", "at 6° from the normal to the ab plane": "over 50"}, "electron_density_of_states_mass_mₑ": 16, "effective_density_of_conduction_states_at_300_K_per_cm3": 1.6e+21, "distance_to_the_next_conduction_band_of_its_spin_eV": 0.0, "hole_mass_mₑ": 43, "hole_masses_by_direction_mₑ": {"along b": 23, "at 20° from [101]": "over 50", "at 5° from [10−1]": "over 50"}, "hole_density_of_states_mass_mₑ": 16, "effective_density_of_valence_states_at_300_K_per_cm3": 1.6e+21, "distance_to_the_next_valence_band_of_its_spin_eV": 0.01}, "structure": {"cell": {"a": 12.795, "b": 6.103, "c": 10.077, "beta": 117.19}, "sites": [["Li", "8f", 0.0445, 0.2313, 0.4947], ["Cu", "8f", 0.1417, 0.0982, 0.8318], ["S", "8f", 0.1707, 0.412, 0.2923], ["O", "8f", 0.0852, 0.4474, 0.1378], ["O", "8f", 0.1402, 0.2188, 0.3577], ["O", "8f", 0.1759, 0.4023, 0.8907], ["O", "8f", 0.209, 0.1224, 0.6935], ["F", "8f", 0.0275, 0.0866, 0.902]], "relaxed_in": "r²SCAN", "starting_structure": "a calculated one from the Materials Project"}, "ground_state": {"method": "r²SCAN", "program": "dft", "energy_above_hull_meV_per_atom": 4, "magnetic_order": "antiferromagnetic"}, "notes_on_the_results": {"notes": ["Electrons: 11.9 mₑ along b, 80 at 6° from a and 690 at 6° from the normal to the ab plane, with a harmonic mean of 30.6. Their density-of-states mass, with all bands and valleys, is 16.0 mₑ. At the edge's own wavevector, the next band of its spin lies 0.03 eV higher. Among the states within 0.1 eV of the edge, that vertical distance falls to zero.", "Holes: 23.1 mₑ along b, 57 at 20° from [101] and 120 at 5° from [10−1], with a harmonic mean of 43.2. Their density-of-states mass, with all bands and valleys, is 15.8 mₑ. At the edge's own wavevector, the next band of its spin lies 0.09 eV lower. Among the states within 0.1 eV of the edge, that vertical distance falls to about 0.01 eV.", "The gap of these bands, 1.61 eV, is well under HSE06's, 4.36, but HSE06 can overstate the gaps of such compounds, so either may be the nearer.", "The magnetic cell is twice as large as the crystal's primitive cell. That folds the bands, so the next band can be the same one, brought from another wavevector.", "A check of the slopes at some points suggests that the interpolation makes the holes about 9% too heavy.", "The remaining notes are on the crystal's structure and ground state.", "Without a U, the gap in r²SCAN of a compound with moments on an open d shell can be several times too narrow."]}, "run_times": {"this_property": ["r²SCAN single point with band energies, 6 runs (64 atoms, 60 k-points, spin-polarised): from 5.4 min (bands at 50 k-points) to 14 min (bands at 111 k-points) on 16 vCPUs, summing to 51 min.", "BoltzTraP2, band interpolation and Boltzmann transport (64 atoms, 24 bands, 121 irreducible k-points): 5 s on 4 vCPUs (Intel Xeon).", "Together these used 14 vCPU-hours."]}}